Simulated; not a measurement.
{"what": "One Ar atom of 50 eV hits bare W(110), at 55° from the normal, as an ion from a plasma would", "aimed_at": "point 2 of an evenly scattered sequence, travelling at 36° from the x axis", "series": "Other records change one of the energy, the projectile, the angle, the aim and the surface.", "method": "Born–Oppenheimer dynamics on r²SCAN forces from plane-wave PAW DFT in VASP, at a cutoff of 400 eV, with the PAW files W_sv_GW and Ar_GW, the Γ point, Gaussian smearing of 0.2 eV and no dipole correction. Our script moved the atoms by velocity Verlet, with a varying time step. The slab was relaxed in r²SCAN, to forces of 0.03 eV/Å, and starts at rest, with no thermal or zero-point motion. The Ar arrives as a neutral atom with 50 eV far from the surface, and stands for an ion that has been neutralised on its way in. The atoms at the slab's back are on weak springs, with friction and a mass of at least 16 daltons, so that they take up the shock as a deep solid would. Atoms over 5.4 Å to the side of the first contact have a weaker friction, which takes up what would have spread sideways, unless the projectile has touched them or they're off their sites. Spin-polarised states are tried as atoms come loose, but only for H and for those with two or more unpaired electrons when free, and not always for fast ones, which can be taken out from 1 Å beyond a bond's length. If a trial's state is lower, and the atom or group that gains the moment is loose, that gets the difference back as motion, having been pulled back by too high a state. Otherwise the difference is lost. Whatever comes clear of the slab is taken out of the cell, and its energy is corrected for the rest of its way by calculating it and the slab apart. The run ends 60 fs after the last atom had 1 eV or was on its way out, or at a limit of time or steps. It goes on for up to 510 fs after the hardest collision while a halogen, or a projectile heavier than He, is driven in and most of the energy is potential, since it may then rebound. If a bond has changed, an atom other than H is over 2 Å from its place, or the slab has gained or lost an atom, it's then relaxed with its back held, which is a sudden quench.", "surface": "The slab was cut from the bulk crystal, with 5 atomic layers. The lowest 2 are held at the bulk's places. For this impact it was repeated sideways, to 2.17 times the area. The cell is W₁₃₀, over 184 Å², and 8.9 Å thick. Here only 26 atoms count as its back, and the rest are free.", "known_errors": "This is one trajectory, and no yield or mean. The first collision changes smoothly with the aim and the energy, but what leaves and what damage stays can change wholly with a shift of a few tenths of an Å, as a real surface's vibrations would bring. The surface is undamaged, where one under a plasma is soon disordered. The electrons stay in their ground state, so an ion's neutralisation energy and any heating of the electrons are left out. The usual cells' sizes and frictions were tested with the learned potential NEP89 and a ZBL repulsion, on 780 impacts of Ar at 25 to 75 eV on 13 surfaces, against cells of about 800 to 1,500 atoms, which for the amorphous ones were wider but no deeper. The projectile's fate was the same in 97%, and the energy that it kept differed by a mean 0.4% of the impact's. Where either cell lost an atom off its top, both lost as many in about 70%. The counts of broken bonds differed by 28% of their mean. In r²SCAN this method passed our check against measured scattering and trapping of noble gases on Pt and W, which doesn't test damage or sputtering. For Xe of 4 to 14 eV on Pt(111), the 89 of 96 trajectories that left at the measured angles lost a mean 47% of their energy, against 53% measured at 800 K (Rettner, Barker and Bethune, Phys. Rev. Lett. 67, 2183 (1991), read off a later replot). Their mean error was 11% of the loss, and 34% of its larger changes, of which 94% had the right sign. That met the mark that we had set beforehand. Of He atoms of 8, 15 and 25 eV on W(100), in a narrower cell of 64 atoms with the c(2×2) reconstruction, 0 of 32, 4 of 32, 9 of 32 weren't reflected, which a thin slab and a short run overstate, against 1%, 6%, 20% measured (van Gorkum and Kornelsen, Radiat. Eff. 52, 25 (1980)). That met the mark that we had set beforehand.", "depths": "Depths count down from the host's top, which is the highest atom of its own elements in the slab at rest, outside any loose molecule, and are negative above that. Bonds are judged by distance.", "first_atoms_near_the_line_of_flight_in_r²SCAN": [{"atom": "W", "depth_Å": 0.0, "off_the_line_by_Å": 1.26, "bonded_to": "10 W", "its_shortest_bond_Å": 2.67, "Bader_charge_e": -0.06}, {"atom": "W", "depth_Å": 0.0, "off_the_line_by_Å": 1.01, "bonded_to": "10 W", "its_shortest_bond_Å": 2.67, "Bader_charge_e": -0.06}, {"atom": "W", "depth_Å": 0.0, "off_the_line_by_Å": 1.8, "bonded_to": "10 W", "its_shortest_bond_Å": 2.67, "Bader_charge_e": -0.06}, {"atom": "W", "depth_Å": 2.15, "off_the_line_by_Å": 0.88, "bonded_to": "14 W", "its_shortest_bond_Å": 2.67, "Bader_charge_e": 0.05}], "outcome_in_r²SCAN": "The Ar is reflected, and keeps 38.83 eV (77.7% of its energy). Nothing else leaves within 169 fs. No bond is left broken or new.", "the_trajectory_in_r²SCAN": {"fs": 169, "steps": 101, "the_projectile's_greatest_depth_Å": -1.17, "its_closest_approaches_Å": {"W": 1.58}, "what_came_clear": [{"what": "Ar", "through": "the top", "clear_after_fs": 76, "kinetic_energy_far_away_eV": 38.83, "degrees_from_the_normal": 35, "turned_by_degrees": 91, "cost_of_the_rest_of_its_way_when_taken_out_eV": 0.02}], "greatest_kinetic_energy_of_one_of_the_slab's_atoms_eV": {"W": {"in_the_trajectory": 5.76, "from_a_head-on_collision_of_two_free_atoms": 29.33}}, "where_the_energy_is_at_the_end_eV": {"the_motion_of_all_that_left": 38.83, "the_motion_of_all_that_stayed": 3.96, "potential_energy": 4.79, "taken_up_by_friction": 2.28, "lost_by_the_total's_error": 0.16}, "some_steps": {"columns": ["fs", "the projectile's depth, Å", "its kinetic energy, eV", "its nearest atom, Å", "the slab's kinetic energy, eV", "the potential energy, eV"], "rows": [[0.8, -4.09, 50.02, "W 4.30", 0.0, -0.03], [5.0, -3.72, 49.99, "W 3.81", 0.0, -0.02], [9.2, -3.34, 49.95, "W 3.37", 0.0, 0.01], [13.4, -2.97, 49.83, "W 3.01", 0.0, 0.1], [17.6, -2.6, 49.47, "W 2.76", 0.0, 0.46], [21.8, -2.23, 48.69, "W 2.65", 0.0, 1.23], [26.1, -1.87, 47.55, "W 2.41", 0.01, 2.36], [30.4, -1.53, 43.57, "W 1.91", 0.06, 6.26], [40.1, -1.17, 36.42, "W 1.85", 3.85, 9.57], [46.3, -1.3, 26.65, "W 1.58", 5.94, 17.42], [50.8, -1.63, 32.64, "W 1.80", 9.05, 8.16], [65.3, -3.21, 38.79, "W 3.62", 7.28, 3.79], [74.8, -4.27, 38.85, "W 4.61", 4.89, 6.08], [115.4, null, null, null, 3.14, 6.6], [157.4, null, null, null, 3.28, 5.71]]}}, "the_hardest_collision": {"about": "The step with the greatest force on the projectile, before anything had left. Its potential energy counts from the slab at rest and the projectile far away, and is a single point in each method on r²SCAN's structures. ", "fs": 46.3, "depth_Å": -1.3, "nearest_atom": "W", "distance_Å": 1.58, "r²SCAN_force_eV_per_Å": 59.9, "the_projectile's_kinetic_energy_eV": 26.65, "potential_energy_eV": {"r²SCAN": 17.42, "r²SCAN+rVV10": 17.2, "PBEsol": 16.45, "RPBE": 18.21}, "the_methods'_spread": "1.76 eV, which is 4% of the impact's energy", "potential_energy_in_tests_eV": {"r²SCAN with more k-points": 17.43}}, "starting_structure": {"about": "36 atoms at and beneath the first contact, relaxed in r²SCAN. All places are in Cartesian Å, with x and y from the aim, and z from the host's top. The line of flight crosses x = y = 0 at z = 2.00.", "cell": [[8.579, -10.784, 0.0], [13.821, 4.044, 0.0], [0.0, 0.0, 22.9]], "atoms": ["W -1.18 -1.29 0.00", "W -0.70 1.41 0.00", "W -3.56 0.06 0.00", "W 1.21 -2.63 0.00", "W -1.65 -3.98 0.00", "W 1.68 0.06 0.00", "W -4.03 -2.63 0.00", "W -3.08 2.76 0.00", "W 0.73 -5.33 0.00", "W 2.16 2.76 0.00", "W -6.42 -1.29 0.00", "W -0.22 4.11 0.00", "W -5.94 1.41 0.00", "W 4.07 -1.29 0.00", "W -4.51 -5.33 0.00", "W 0.25 -0.61 -2.15", "W -2.61 -1.96 -2.15", "W -2.13 0.74 -2.15", "W -0.22 -3.31 -2.15", "W 0.73 2.08 -2.15", "W -4.99 -0.61 -2.15", "W 2.64 -1.96 -2.15", "W -3.08 -4.66 -2.15", "W -1.65 3.43 -2.15", "W -4.51 2.08 -2.15", "W 3.11 0.74 -2.15", "W -5.46 -3.31 -2.15", "W 2.16 -4.66 -2.15", "W -0.70 -6.00 -2.15", "W -1.18 -1.29 -4.40", "W -0.70 1.41 -4.40", "W -3.56 0.06 -4.40", "W 1.21 -2.63 -4.40", "W -1.65 -3.98 -4.40", "W 1.68 0.06 -4.40", "W -4.03 -2.63 -4.40"]}, "run_times": ["r²SCAN relaxation in VASP, 2 runs (130 atoms): 6,508 to 8,967 s each on 32 vCPUs (AMD EPYC).", "single points of a free atom or molecule in VASP, in several spin states (r²SCAN) (1 atoms): 32 s on 16 vCPUs (AMD EPYC).", "a leg of a r²SCAN trajectory in VASP, 3 runs (131 atoms): 9,816 to 13,404 s each on 32 vCPUs (AMD EPYC).", "single points in VASP (r²SCAN, r²SCAN+rVV10, PBEsol, RPBE), 2 runs (130 to 131 atoms): 1,585 to 1,694 s each on 32 vCPUs (AMD EPYC, Intel Xeon).", "single points of a free atom or molecule in VASP, in several spin states (r²SCAN, r²SCAN+rVV10, PBEsol, RPBE) (1 atoms): 54 s on 16 vCPUs (AMD EPYC).", "r²SCAN single point in VASP, with Bader's charges by critic2 (130 atoms): 938 s on 32 vCPUs (AMD EPYC).", "single point in VASP (r²SCAN), 2 runs (130 to 131 atoms): 2,619 to 4,326 s each on 32 vCPUs (AMD EPYC, Intel Xeon)."]}